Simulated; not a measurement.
{"formula": "Ba4Ti11O26", "space_group": "P1", "property": "spin–orbit splittings at the band edges", "method": {"name": "r²SCAN with spin–orbit coupling", "program": "dft", "known_error": "In our tests on 11 semiconductors with no atom heavier than tellurium, r²SCAN's split-off energies were typically 5% under the measured ones (in Carrier and Wei, arXiv:cond-mat/0403409), while its gaps are usually too narrow, and its spin splittings have had only one test against measurement (Sakano et al., arXiv:1205.3005)."}, "notes": ["The bands, and so the gap, were made self-consistent with spin–orbit coupling, with no atom moved.", "Coordinates of k are in the reciprocal axes of the conventional cell.", "The remaining notes are on the crystal's structure and ground state.", "In a wide-gap oxide of Ti, V, Nb, Ta, Mo or W, the gap in r²SCAN is typically 0 to 15% below the measured edge of absorption, by our tests."], "caution": "The crystal's structure or ground state is in some doubt; see the notes after the results.", "structure": {"cell": {"a": 7.769, "b": 7.886, "c": 9.938, "alpha": 91.8, "beta": 113.01, "gamma": 104.22}, "sites": [["Ba", "1a", 0, 0, 0], ["Ba", "1a", 0.1627, 0.798, 0.4339], ["Ba", "1a", 0.5135, 0.9904, 0.0004], ["Ba", "1a", 0.6832, 0.7987, 0.4357], ["Ti", "1a", 0.041, 0.5591, 0.7904], ["Ti", "1a", 0.1557, 0.2394, 0.6748], ["Ti", "1a", 0.2349, 0.6603, 0.127], ["Ti", "1a", 0.3424, 0.4285, 0.4612], ["Ti", "1a", 0.3741, 0.3995, 0.0114], ["Ti", "1a", 0.4549, 0.1422, 0.3256], ["Ti", "1a", 0.5479, 0.5709, 0.7954], ["Ti", "1a", 0.6503, 0.2376, 0.6721], ["Ti", "1a", 0.843, 0.4253, 0.4583], ["Ti", "1a", 0.8507, 0.4028, 0.0109], ["Ti", "1a", 0.9528, 0.1406, 0.3227], ["O", "1a", 0.0328, 0.0519, 0.5282], ["O", "1a", 0.0934, 0.3872, 0.4763], ["O", "1a", 0.1059, 0.4229, 0.9874], ["O", "1a", 0.1617, 0.7554, 0.9326], ["O", "1a", 0.2218, 0.1618, 0.8493], ["O", "1a", 0.2239, 0.1773, 0.3409], ["O", "1a", 0.2826, 0.4999, 0.803], ["O", "1a", 0.3049, 0.5651, 0.3143], ["O", "1a", 0.3487, 0.9048, 0.2291], ["O", "1a", 0.3955, 0.2408, 0.1456], ["O", "1a", 0.4095, 0.3001, 0.6545], ["O", "1a", 0.4582, 0.6211, 0.115], ["O", "1a", 0.4684, 0.6308, 0.6014], ["O", "1a", 0.5314, 0.0482, 0.524], ["O", "1a", 0.5847, 0.3776, 0.4704], ["O", "1a", 0.5935, 0.4145, 0.9676], ["O", "1a", 0.6493, 0.78, 0.89], ["O", "1a", 0.7216, 0.1649, 0.8478], ["O", "1a", 0.7217, 0.1772, 0.3461], ["O", "1a", 0.7829, 0.4999, 0.8015], ["O", "1a", 0.812, 0.5632, 0.3306], ["O", "1a", 0.8547, 0.9266, 0.2346], ["O", "1a", 0.8853, 0.2496, 0.1446], ["O", "1a", 0.9158, 0.3058, 0.6661], ["O", "1a", 0.973, 0.6416, 0.6161], ["O", "1a", 0.982, 0.6253, 0.115]], "relaxed_in": "r²SCAN", "starting_structure": "a calculated one from the Materials Project"}, "values": {"r²SCAN_gap_without_the_coupling_eV": 3.28, "r²SCAN_gap_with_the_coupling_eV": 3.27, "valence_top_at": "near k = (0, 0.08, −0.5)", "conduction_bottom_at": "near k = (0.08, −0.5, 0.08)", "valence_spin_splitting_meV": 2, "valence_spin_splitting_coefficient_α_eV_Å": "under 0.05", "conduction_spin_splitting_meV": 7, "conduction_spin_splitting_coefficient_α_eV_Å": 0.06}, "ground_state": {"method": "r²SCAN", "program": "dft", "energy_above_hull_meV_per_atom": 35, "magnetic_order": "none"}, "notes_on_the_results": {"notes": ["Without the coupling, neither edge is a threefold level that lies clear of the other bands, so no split-off energy is given.", "Spins at the valence edge: the band's two branches lie 1.9 meV apart. The edge lies 0.069 Å⁻¹ from the zone-boundary point k = (0, 0, 0.5), where time reversal makes them meet, and under 1 meV higher than the band there. Near that point they have no splitting that is linear in k, or one with a coefficient under 0.05 eV Å. The fit gives about 0.017, which is too small to be resolved here.", "Spins at the conduction edge: the band's two branches lie 7.1 meV apart. The edge lies 0.113 Å⁻¹ from the zone-boundary point k = (0, 0.5, 0), where time reversal makes them meet, and 1.7 meV lower than the band there. Near that point they part by 2αk, with a linear coefficient α of 0.06 eV Å roughly along [1 0 0] and next to nothing across it. The spins keep mostly to one axis, roughly along [1 0 2]. Their component along it makes up 100% of their squared length, with each direction of k weighted by its splitting squared. Rashba's pattern makes up 55% of the spins' squared length, with the same weights.", "The remaining notes are on the crystal's structure and ground state.", "Another structure of this formula, one from the Materials Project in space group P1 too but with its atoms arranged differently, lies 12 meV per atom below the crystal."]}, "run_times": {"this_property": ["r²SCAN+SOC single point with band energies (41 atoms, 18 k-points, with a search for the band edges over many further k-points): 5.6 min on 16 vCPUs (AMD EPYC)."]}}